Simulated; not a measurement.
{"formula": "BiGeTe3", "space_group": "P2_1/m", "property": "electric field gradients and quadrupole couplings", "method": {"name": "r²SCAN+rVV10", "program": "dft", "known_error": "In our tests on 74 crystals, 83 quadrupole couplings of various elements lay typically 10% from the measured ones, and within 25% four times in five, though small ones can be far off."}, "notes": ["The gradients are for atoms at rest. Vzz is the tensor's principal value of largest size. A coupling is the size of eQVzz/h, for the isotope's tabulated quadrupole moment Q (Stone, IAEA, INDC(NDS)-0833, 2021, and for Bi arXiv:2503.19488). A site's number counts its element's sites in the structure's order. The gradients are calculated with harder PAW data than usual, which can change the gradients at elements other than Bi by about a tenth.", "Spin–orbit coupling is left out, which can move the gradients at and beside Bi and Te. In our tests it moved some heavy elements' by next to nothing, and Bi's in Bi₂Se₃ by over half."], "caution": "Some of these results are doubtful; see the notes after them.", "structure": {"cell": {"a": 7.369, "b": 4.069, "c": 10.557, "beta": 86.23}, "sites": [["Bi", "2e", 0.0712, 0.25, 0.1748], ["Ge", "2e", 0.4111, 0.25, 0.7813], ["Te", "2e", 0.1155, 0.25, 0.6409], ["Te", "2e", 0.4034, 0.25, 0.3493], ["Te", "2e", 0.7285, 0.25, 1.0155]], "relaxed_in": "r²SCAN+rVV10", "starting_structure": "a calculated one from the Alexandria database"}, "values": {"sites": {"Bi": {"Vzz_1e21_V_per_m2": -10.9, "asymmetry": 0.64, "Vzz_axis": "along b", "isotope": "209Bi", "quadrupole_coupling_size_MHz": 112, "highest_NQR_line_MHz": 18.0}, "Ge": {"Vzz_1e21_V_per_m2": 1.4, "asymmetry": 0.46, "isotope": "73Ge", "quadrupole_coupling_size_MHz": 6.62, "highest_NQR_line_MHz": 1.08}, "Te1": {"Vzz_1e21_V_per_m2": -16.1, "asymmetry": 0.27}, "Te2": {"Vzz_1e21_V_per_m2": -20.9, "asymmetry": 0.29}, "Te3": {"Vzz_1e21_V_per_m2": 13.7, "asymmetry": 0.88}}}, "ground_state": {"method": "r²SCAN+rVV10", "program": "dft", "energy_above_hull_meV_per_atom": 84, "magnetic_order": "none"}, "notes_on_the_results": {"notes": ["By Löwdin's projections, Bi's p orbital along the axis of Vzz holds 0.91 electrons, and the two across it 0.87 each on average. These counts move charge from anions to cations, so they compare only between sites with like neighbours, and to about 0.03 electron. In our tests an imbalance of under 0.2 electron followed the gradient poorly.", "At Ge, Te1, Te2 and Te3, a coarser mesh of k-points may change the gradient by up to a quarter, or by 0.04 × 10²¹ V/m² where it is small.", "Where the asymmetry is near 1, Vzz's sign and axis say little.", "The remaining notes are on the crystal's structure and ground state.", "The crystal's relaxation moved far from the starting structure.", "The crystal lies 84 meV per atom above another structure of this formula, one built by analogy with a form of SnGeTe₃, in space group P-31m."]}, "run_times": {"this_property": ["r²SCAN+rVV10 single point with electric field gradients, 2 runs (10 atoms, 800 eV cutoff): 69 s (560 k-points) and 2.2 min (1,210 k-points) on 16 vCPUs (AMD EPYC).", "r²SCAN+rVV10 single point (10 atoms, 280 k-points): 23 s on 16 vCPUs (AMD EPYC).", "Together these used 60 vCPU-minutes."]}}